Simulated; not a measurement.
{"material": "P-6m2 LiPd(0001) on P-3m1 TiTe₂(0001)", "family": "joints between two conductors", "design": {"substrate": "TiTe2", "film": "LiPd", "fit": 1}, "method": "One abrupt interface between two stoichiometric slabs in vacuum, at 0 K, with the film strained to the substrate. Indices are on the axes of each space group's standard setting. Each crystal was relaxed beforehand in r²SCAN+rVV10 in VASP. The learned potential PET-MAD ranked its faces and endings, and with D3 chose the arrangement, and but for magnetic metals and some other magnets set the film's thinning and inner displacements and each slab's far face, which DFT holds as they are. r²SCAN+rVV10 in our DFT code (PAW, 480 eV, dipole correction) relaxed up to 6 Å on each side of the interface, and the same atoms of each slab alone, for up to three pairs of endings. The values are those of the pair with the highest work of separation less the cost of its two cuts, which is the potential's less what the bare slabs gain in DFT.", "check_against_measurements": {"summary": "The works were compared with published values for 30 pairs. The 6 pairs of solid elements, whose values rest on estimated surface energies, were 0.27 J/m² off (root mean square), but the 24 of a metal on a carbide, nitride or boride, mostly measured as liquid drops and then raised by 28% (the median by which the solid metals' calculated surface energies exceed their liquids' measured surface tensions), were 1.3 J/m² too high on average, and their differences hardly beat predicting none (1.15 against 1.26 J/m²). The work functions of 41 faces, nearly all of elements, were 0.31 eV off, and 0.11 eV too low on average. Works between other compounds, and the distance, are unchecked. About a fifth of the library was added after this comparison: most of its magnets, ordered alloys and semimetals, every crystal of over 24 atoms, and those with Pr, Nd or a noble gas.", "properties": {"work of separation": {"bar": "missed, with an error in a change of 1.18 J/m², against a bar of 0.45 and 1.44 for predicting no change", "least_change_taken_as_resolved": "1.45 J/m²"}, "contact potential": {"bar": "missed, with an error in a change of 0.41 eV, against a bar of 0.30 and 0.82 for predicting no change", "least_change_taken_as_resolved": "0.45 eV"}}}, "warnings": ["Nothing tests how far the two crystals would react in time, or whether this interface could be grown. Other faces, endings or oxygen contents can give very different values."], "substrate": {"formula": "TiTe2", "space_group": "P-3m1", "lattice_lengths_A": [3.782, 3.782, 6.66], "face": "(0001)", "cells_in_the_ending": 1, "outer_planes_before_relaxing": "Te, Ti at 1.7 Å", "on_the_relaxed_bare_face": "each element's outermost atom lies at a depth of 0.0 Å for Te and 1.7 Å for Ti", "bare_work_function_eV": 5.02}, "film": {"formula": "LiPd", "space_group": "P-6m2", "lattice_lengths_A": [2.76, 2.76, 4.127], "face": "(0001)", "cells_in_the_ending": 1, "outer_planes_before_relaxing": "Li, Pd at 2.1 Å", "on_the_relaxed_bare_face": "each element's outermost atom lies at a depth of 0.0 Å for Li and 1.9 Å for Pd", "note": "The lattice lengths are the unstrained crystal's, and the bare levels the strained film's.", "bare_work_function_eV": 3.69}, "fit": "13 cells of LiPd(0001) on 7 of TiTe₂(0001), with [2-750] along [5-4-10], in 86.7 Å² and 120 atoms; the film is strained by +0.5% and +0.5% in the plane and −0.2% along its normal", "values": {"work_of_separation_J_per_m2": 1.46, "shortest_distance_across_A": 2.57, "contact_potential_eV": -1.33}, "standard_errors": {}, "definitions": {"work_of_separation_J_per_m2": "The energy to part the interface into two relaxed slabs, with the film still strained.", "shortest_distance_across_A": "The shortest distance between an atom of the substrate and one of the film.", "contact_potential_eV": "The film's work function less the substrate's, on the bare faces that join."}, "search": ["the learned potential PET-MAD, with D3's dispersion, relaxed 32 placings of 2 pairs of endings, and has a work of separation of 1.96 J/m² for this one", "TiTe₂ ends, before relaxing and in one cell of its face, in Te, Ti at 1.7 Å", "LiPd ends, before relaxing and in one cell of its face, in Li, Pd at 2.1 Å"], "other_endings": ["in the same DFT with LiPd ending in Pd, Li at 2.1 Å, which ranks 0.35 J/m² behind: contact potential +0.25 eV and work of separation 1.11 J/m², with a bare work function of 5.27 eV for LiPd and Pd–Te nearest across (its joined cell's furthest atom, of Pd, moved 0.19 Å)"], "bonding": "shortest distance across 2.57 Å (Li–Te, the film's atom first); contacts within 1.17 times their covalent radii and 0.7 Å of both atoms' shortest: Li–Te 21.9 per nm² at 2.57–3.08 Å", "structure": {"cell_A": [[-1.891, 9.827, 0.0], [-7.565, -6.551, 0.0], [0.0, 0.0, 35.84]], "symbols": "Te Ti Te Te Ti Te Te Ti Te Te Ti Te Te Ti Te Te Ti Te Te Ti Te Te Ti Te Te Ti Te Te Ti Te Te Ti Te Te Ti Te Te Ti Te Te Ti Te Pd Li Pd Li Pd Li Pd Li Pd Li Pd Li Pd Li Pd Li Pd Li Pd Li Pd Li Pd Li Pd Li Pd Li Pd Li Pd Li Pd Li Pd Li Pd Li Pd Li Pd Li Pd Li Pd Li Pd Li Pd Li Pd Li Pd Li Pd Li Pd Li Pd Li Pd Li Pd Li Pd Li Pd Li Pd Li Pd Li Pd Li Pd Li Pd Li", "substrate_atoms": 42, "positions_from_the_learned_potential_A": [[-3.79, -2.19, 6.76], [-5.68, -3.29, 8.48], [-5.68, -1.09, 10.19], [-3.78, -2.19, 13.35], [-5.68, -3.28, 15.02], [-5.69, -1.08, 16.75], [-5.68, 1.09, 6.76], [-7.58, -0.01, 8.48], [-7.57, 2.18, 10.19], [-5.68, 1.08, 13.34], [-7.59, -0.01, 15.01], [-7.57, 2.18, 16.71], [-1.9, 1.09, 6.76], [-3.79, -0.01, 8.48], [-3.79, 2.18, 10.19], [-1.91, 1.11, 13.36], [-3.79, -0.01, 15.03], [-3.81, 2.16, 16.79], [-3.79, 4.36, 6.76], [-5.68, 3.26, 8.48], [-5.68, 5.46, 10.19], [-3.77, 4.36, 13.36], [-5.67, 3.26, 15.01], [-5.69, 5.44, 16.75], [-7.57, 4.36, 6.76], [-1.9, 9.81, 8.48], [-7.57, -4.37, 10.19], [-7.56, 4.37, 13.34], [-0.01, 0.01, 15.0], [-7.55, -4.38, 16.79], [-7.57, -2.19, 6.76], [-1.9, 3.26, 8.48], [-1.9, 5.46, 10.19], [-7.59, -2.2, 13.36], [-1.9, 3.27, 15.08], [-1.91, 5.48, 16.8], [-1.9, 7.64, 6.76], [-3.79, 6.54, 8.48], [-1.9, -1.09, 10.19], [-1.91, 7.64, 13.34], [-3.79, 6.55, 15.03], [-1.89, -1.09, 16.75], [-5.82, 6.1, 29.08], [-5.38, -4.4, 27.1], [-5.83, 6.1, 25.02], [-5.37, -4.42, 23.0], [-5.85, 6.12, 20.9], [-5.48, -4.37, 18.93], [-4.66, 3.58, 29.08], [-6.11, 2.9, 27.1], [-4.66, 3.58, 25.02], [-6.13, 2.9, 23.0], [-4.7, 3.61, 21.0], [-6.05, 3.01, 18.84], [-3.06, 5.84, 29.08], [-4.51, 5.17, 27.1], [-3.06, 5.85, 25.02], [-4.52, 5.19, 23.02], [-3.07, 5.87, 21.02], [-4.46, 5.21, 19.07], [-3.49, 1.06, 29.08], [-4.95, 0.38, 27.1], [-3.5, 1.06, 25.02], [-4.99, 0.38, 23.0], [-3.5, 1.06, 21.01], [-4.92, 0.47, 18.92], [-1.89, 3.33, 29.08], [-3.35, 2.65, 27.1], [-1.9, 3.33, 25.02], [-3.38, 2.66, 23.05], [-1.9, 3.33, 21.12], [-3.33, 2.72, 19.25], [-7.86, -0.96, 29.08], [-1.75, 4.92, 27.1], [-7.86, -0.95, 25.02], [-1.75, 4.95, 23.06], [-7.83, -0.92, 21.02], [-1.72, 4.9, 19.28], [-2.33, -1.46, 29.08], [-3.78, -2.14, 27.1], [-2.33, -1.46, 25.02], [-3.79, -2.13, 22.98], [-2.34, -1.47, 20.9], [-3.8, -2.11, 18.78], [-0.73, 0.81, 29.08], [-2.18, 0.13, 27.1], [-0.73, 0.81, 25.02], [-2.2, 0.13, 23.02], [-0.74, 0.78, 21.0], [-2.23, 0.19, 19.05], [-6.69, -3.48, 29.08], [-0.58, 2.4, 27.1], [-6.7, -3.47, 25.02], [-0.58, 2.39, 23.06], [-6.69, -3.47, 21.02], [-0.64, 2.41, 19.26], [-5.09, -1.21, 29.08], [-6.55, -1.88, 27.1], [-5.1, -1.2, 25.02], [-6.55, -1.89, 23.03], [-5.08, -1.19, 20.91], [-6.58, -1.92, 19.09], [-9.02, 1.56, 29.08], [-2.91, 7.44, 27.1], [-9.03, 1.57, 25.02], [-2.91, 7.48, 23.0], [-9.02, 1.57, 20.89], [-2.87, 7.38, 18.94], [-7.42, 3.83, 29.08], [-8.88, 3.15, 27.1], [-7.43, 3.84, 25.02], [-8.87, 3.16, 23.0], [-7.44, 3.84, 20.88], [-8.97, 3.19, 18.84], [-6.26, 1.31, 29.08], [-7.71, 0.63, 27.1], [-6.26, 1.32, 25.02], [-7.72, 0.67, 23.0], [-6.26, 1.34, 20.89], [-7.69, 0.56, 18.88]], "relaxed_positions_A": [[-3.79, -2.19, 6.76], [-5.68, -3.29, 8.48], [-5.68, -1.09, 10.19], [-3.79, -2.19, 13.38], [-5.68, -3.27, 15.03], [-5.69, -1.08, 16.76], [-5.68, 1.09, 6.76], [-7.58, -0.01, 8.48], [-7.57, 2.18, 10.19], [-5.69, 1.07, 13.36], [-7.6, -0.01, 15.01], [-7.57, 2.19, 16.7], [-1.9, 1.09, 6.76], [-3.79, -0.01, 8.48], [-3.79, 2.18, 10.19], [-1.91, 1.11, 13.38], [-3.79, 0.01, 15.04], [-3.81, 2.17, 16.8], [-3.79, 4.36, 6.76], [-5.68, 3.26, 8.48], [-5.68, 5.46, 10.19], [-3.78, 4.36, 13.38], [-5.65, 3.26, 15.01], [-5.68, 5.45, 16.76], [-7.57, 4.36, 6.76], [-1.9, 9.81, 8.48], [-7.57, -4.37, 10.19], [-7.57, 4.37, 13.36], [-0.0, 0.04, 15.0], [-7.54, -4.37, 16.79], [-7.57, -2.19, 6.76], [-1.9, 3.26, 8.48], [-1.9, 5.46, 10.19], [-7.59, -2.2, 13.38], [-1.9, 3.29, 15.08], [-1.9, 5.49, 16.81], [-1.9, 7.64, 6.76], [-3.79, 6.54, 8.48], [-1.9, -1.09, 10.19], [-1.92, 7.65, 13.36], [-3.78, 6.55, 15.04], [-1.88, -1.09, 16.75], [-5.82, 6.1, 29.14], [-5.39, -4.4, 27.17], [-5.83, 6.11, 25.09], [-5.36, -4.42, 23.05], [-5.85, 6.13, 20.94], [-5.47, -4.37, 18.93], [-4.66, 3.58, 29.14], [-6.11, 2.91, 27.17], [-4.66, 3.59, 25.09], [-6.13, 2.9, 23.06], [-4.71, 3.61, 21.03], [-6.06, 2.99, 18.82], [-3.06, 5.85, 29.14], [-4.51, 5.17, 27.17], [-3.06, 5.85, 25.09], [-4.52, 5.19, 23.08], [-3.09, 5.88, 21.06], [-4.47, 5.19, 19.09], [-3.5, 1.06, 29.14], [-4.95, 0.39, 27.17], [-3.5, 1.07, 25.09], [-4.99, 0.38, 23.05], [-3.51, 1.05, 21.04], [-4.91, 0.45, 18.93], [-1.9, 3.33, 29.14], [-3.35, 2.65, 27.17], [-1.9, 3.33, 25.09], [-3.38, 2.65, 23.11], [-1.91, 3.34, 21.15], [-3.33, 2.69, 19.27], [-7.86, -0.95, 29.14], [-1.75, 4.92, 27.17], [-7.87, -0.95, 25.09], [-1.74, 4.95, 23.11], [-7.84, -0.91, 21.05], [-1.74, 4.9, 19.3], [-2.33, -1.46, 29.14], [-3.79, -2.13, 27.17], [-2.34, -1.45, 25.09], [-3.78, -2.13, 23.03], [-2.35, -1.47, 20.94], [-3.79, -2.13, 18.77], [-0.73, 0.81, 29.14], [-2.19, 0.13, 27.17], [-0.74, 0.82, 25.09], [-2.2, 0.13, 23.07], [-0.74, 0.78, 21.03], [-2.21, 0.18, 19.07], [-6.7, -3.47, 29.14], [-0.59, 2.4, 27.17], [-6.7, -3.47, 25.09], [-0.57, 2.39, 23.11], [-6.69, -3.46, 21.05], [-0.62, 2.42, 19.28], [-5.1, -1.21, 29.14], [-6.55, -1.88, 27.17], [-5.1, -1.2, 25.09], [-6.54, -1.88, 23.08], [-5.08, -1.18, 20.95], [-6.57, -1.91, 19.11], [-9.02, 1.57, 29.14], [-2.91, 7.44, 27.17], [-9.03, 1.57, 25.09], [-2.9, 7.49, 23.06], [-9.02, 1.57, 20.92], [-2.88, 7.38, 18.95], [-7.42, 3.83, 29.14], [-8.88, 3.16, 27.17], [-7.43, 3.84, 25.09], [-8.86, 3.16, 23.06], [-7.45, 3.84, 20.91], [-8.96, 3.18, 18.83], [-6.26, 1.31, 29.14], [-7.71, 0.64, 27.17], [-6.26, 1.32, 25.09], [-7.72, 0.67, 23.06], [-6.27, 1.35, 20.91], [-7.69, 0.56, 18.87]], "largest_force_eV_per_A": 0.016}, "run_times": ["structure search with the learned potential PET-MAD and D3 (120 atoms): 131 s on 16 vCPUs (Intel Xeon).", "r²SCAN+rVV10 relaxation of a slab in our DFT code, 5 runs (42 to 120 atoms): 46 to 482 s each on 16 vCPUs (Intel Xeon).", "r²SCAN+rVV10 single point of a slab in our DFT code, 5 runs (42 to 120 atoms): 67 to 330 s each on 16 vCPUs (Intel Xeon)."]}